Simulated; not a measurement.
{"formula": "WIrB4", "space_group": "P-6m2", "property": "plasma frequency and Fermi velocity", "method": {"name": "r²SCAN", "program": "The DFT code and BoltzTraP2 26.3.1", "known_error": "In our tests on 28 metals, its plasma frequencies missed the measured ones by 13% in the median and were mostly too high, most of all in the magnets Fe and FeSn, at 1.7 and 2.6 times the measured."}, "notes": ["BoltzTraP2 interpolated the bands from 260 irreducible k-points. The sums over the Fermi surface are at 300 K, without spin–orbit coupling. The plasma frequency is Drude's, unscreened. All electrons are taken to have one mean free path λ, which isn't calculated. Correlations that make electrons heavier are left out."], "values": {"plasma_frequency_eV": 4.78, "rms_fermi_velocity_1e5_m_per_s": 5.2, "resistivity_times_mean_free_path_1e-16_ohm_m2": 11.6, "lowest_plasma_frequency_eV": 3.58, "highest_plasma_frequency_eV": 6.55, "resistivity_times_mean_free_path_along_best_axis_1e-16_ohm_m2": 6.97, "resistivity_times_mean_free_path_along_worst_axis_1e-16_ohm_m2": 17.4}, "structure": {"cell": {"a": 2.954, "c": 7.444}, "sites": [["W", "1a", 0, 0, 0], ["Ir", "1d", "1/3", "2/3", 0.5], ["B", "2g", 0, 0, 0.2965], ["B", "2h", "1/3", "2/3", 0.2052]], "relaxed_in": "r²SCAN", "starting_structure": "a calculated one, made by putting other elements into a structure from the Materials Project or the Crystallography Open Database and relaxing it with the learned potential PET-OMat"}, "ground_state": {"method": "r²SCAN", "program": "dft", "energy_above_hull_meV_per_atom": 59, "magnetic_order": "none"}, "notes_on_the_results": {"notes": ["The plasma frequency is 3.58 eV in the ab plane and 6.55 along c, with a root mean square of 4.78. On their own k-mesh, these sums have 0.30 states per eV and atom at the Fermi level.", "The resistivity times λ is 17.4 × 10⁻¹⁶ Ω m² in the ab plane and 6.97 along c, with a harmonic mean of 11.6."]}, "run_times": {"this_property": ["r²SCAN single point with band energies, 3 runs (6 atoms, 1,014 k-points): from 10 s (bands at 260 k-points) to 14 s (bands at 320 k-points) on 4 vCPUs (AMD EPYC), summing to 37 s.", "BoltzTraP2, band interpolation and Boltzmann transport, 2 runs (6 atoms, 3 bands): 7 s (120 irreducible k-points) and 8 s (260 irreducible k-points) on 4 vCPUs (Intel Xeon).", "Together these used 3.5 vCPU-minutes."]}}